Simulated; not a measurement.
{"formula": "Be4Te3Se", "space_group": "P-4m2", "property": "surface energy and band edges", "of": {"face": "(0 0 1)", "terminations": ["half a plane of Be, with Se at 1.22 Å beneath it as cut", "half a plane of Be, with Te at 1.44 Å, Be at 2.87 Å, Te at 4.31 Å, Be at 5.74 Å and Te at 7.17 Å beneath it as cut"]}, "method": {"name": "r²SCAN on a slab, with HSE06 for the band edges that are marked so", "program": "dft", "known_error": "In our tests on ten faces, ionisation energies were on average 0.4 eV off in HSE06 and 0.8 in r²SCAN, and up to 1.1 and 1.7 too low (MgO), and seven faces' affinities 0.3 and 0.4 eV off on average, and up to 0.9 and 1.2; the surface energy is untested."}, "notes": ["The band edges are the crystal's own, and leave out the face's states in the gap, which either side may hold.", "The cut leaves half of one plane on each side, and a face that ends in a whole plane can have very different values.", "The cut breaks 6.5 Be–Se (2.31 Å) and 6.5 Be–Te (2.43 Å) bonds per nm², for the two new faces together.", "The slab's two sides differ, so its energy and stress are their means, and any pair of numbers is in the order of the terminations.", "The slab is bare and stoichiometric. A learned potential (PET-OMat) chose its cut and starting positions, from which r²SCAN relaxed it, with its middle held. A reconstruction may have been missed.", "The remaining notes are on the crystal's structure and ground state.", "The gap in r²SCAN is typically 20 to 30% too narrow, by our tests.", "With spin–orbit coupling a gap in r²SCAN is usually too narrow, so it needn't be nearer the real one than the gap without."], "caution": "Some of these results are doubtful; see the notes after them.", "values": {"mean_surface_energy_J_per_m2": 0.75, "ionisation_energy_eV": [5.41, 5.23], "electron_affinity_eV": [3.11, 2.93], "ionisation_energy_hse06_eV": [5.66, 5.48], "electron_affinity_hse06_eV": [3.03, 2.85], "empty_surface_states_below_conduction_bottom_eV": 0.46, "mean_tensile_surface_stress_averaged_over_directions_N_per_m": -0.9, "outer_atoms_move_out_from_slab_middle_A": [{"Be": -1.12}, {"Be": -1.31}]}, "structure": {"cell": {"a": 3.92, "c": 11.049}, "sites": [["Be", "2g", 0, 0.5, 0.13], ["Be", "2g", 0, 0.5, 0.6103], ["Te", "1a", 0, 0, 0], ["Te", "2f", 0.5, 0.5, 0.2595], ["Se", "1d", 0, 0, 0.5]], "relaxed_in": "r²SCAN", "starting_structure": "a calculated one, made by putting other elements into a structure from the Materials Project or the Crystallography Open Database and relaxing it with the learned potential PET-OMat", "slab": {"atoms": 32, "thickness_A": 22.1, "surface_cell": {"a": 5.54, "b": 5.54, "gamma": 90.0}}}, "ground_state": {"method": "r²SCAN", "program": "dft", "energy_above_hull_meV_per_atom": 28, "magnetic_order": "none"}, "notes_on_the_results": {"notes": ["Relaxing moves Be atoms by up to 1.3 Å, so the values are of a face that has rearranged, and may no longer end as it was cut.", "The values leave out spin–orbit coupling, which takes the crystal's gap from 2.31 to 2.03 eV, and can move both band edges.", "Another cut of this face gives 0.82 J/m², as the mean of its two sides."]}, "run_times": {"this_property": ["The learned potential PET-OMat, first guess at the structure, which DFT may not use (8 atoms): 11 s on 4 vCPUs (AMD EPYC).", "The learned potential PET-OMat, screening and relaxations of candidate slabs, 3 runs (at most 128 atoms): from 33 s (1 face) to 3.1 min (14 faces) on 16 vCPUs, summing to 4.2 min.", "r²SCAN relaxation in a fixed cell, 6 runs (cell with vacuum): from 18 s (32 atoms, 9 k-points, 4 steps) to 52 s (72 atoms, 6 k-points, 4 steps) on 16 vCPUs (AMD EPYC), summing to 3.2 min.", "r²SCAN relaxation in a fixed cell, 2 runs (16 atoms, 9 k-points, cell with vacuum, 8 steps): 28 to 29 s each on 4 vCPUs (AMD EPYC).", "r²SCAN single point, 4 runs (cell with vacuum): from 27 s (40 atoms, 12 k-points) to 46 s (72 atoms, 8 k-points) on 16 vCPUs (AMD EPYC), summing to 2.4 min.", "r²SCAN single point, 14 runs: from 11 s (8 atoms, 84 k-points) to 47 s (32 atoms, 16 k-points, cell with vacuum) on 4 vCPUs (AMD EPYC), summing to 6.1 min.", "r²SCAN single point with band energies, 4 runs (cell with vacuum): from 28 s (32 atoms, 16 k-points, bands at 24 k-points) to 2.2 min (72 atoms, 8 k-points, bands at 18 k-points) on 16 vCPUs (AMD EPYC), summing to 4.2 min.", "r²SCAN single point with band energies (8 atoms, 50 k-points, bands at 1 k-point): 7 s on 4 vCPUs (AMD EPYC).", "HSE06 single point with band energies (8 atoms, 50 k-points, bands at 3 k-points): 13 s on 16 vCPUs (AMD EPYC).", "HSE06 single point, 4 runs (cell with vacuum): from 88 s (16 atoms, 9 k-points) to 14 min (48 atoms, 3 k-points) on 16 vCPUs (AMD EPYC), summing to 23 min.", "Together these used 10 vCPU-hours.", "These runs were for 4 cuts of its faces together."]}}